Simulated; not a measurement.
{"formula": "Mn2VGa", "space_group": "Fm-3m", "property": "relaxed structure and ground state", "method": {"name": "rVV10", "program": "VASP 6.6.1", "in_general": "The crystal is relaxed with density functional theory in VASP, a plane-wave PAW code, using rVV10, a nonlocal van der Waals functional, with spin. DFT starts from a learned potential's guess (PET-MAD or PET-OMat) where that lies near the starting structure, and from the starting structure too where the guess goes far. A few collinear magnetic orders are tried wherever a moment survives, and the relaxation keeps the starting symmetry unless such an order lowers it. All this is at 0 K, for perfectly ordered crystals, without zero-point energy, spin–orbit coupling or a Hubbard U. VASP gives the energies, forces and stresses, and our own optimiser moves the atoms and the cell, with the stress corrected for the finite cutoff.", "caveats": ["This functional's exchange is a GGA's, which makes a magnetic insulator's gap far too narrow, or closes it. In our test rev-vdW-DF2 gave NiCl₂ 1.0 eV, where HSE06 gave 4.2."]}, "notes": ["This functional's exchange is a GGA's, which makes a magnetic insulator's gap far too narrow, or closes it. In our test rev-vdW-DF2 gave NiCl₂ 1.0 eV, where HSE06 gave 4.2."], "structure": {"cell": {"a": 5.834}, "sites": [["Mn", "8c", 0.25, 0.25, 0.25], ["V", "4a", 0, 0, 0], ["Ga", "4b", 0.5, 0.5, 0.5]], "relaxed_in": "rVV10", "starting_structure": "a calculated one from the Materials Project", "before_relaxation": {"space_group": "Fm-3m", "cell": {"a": 6.058}, "sites": [["Mn", "8c", 0.25, 0.25, 0.25], ["V", "4a", 0, 0, 0], ["Ga", "4b", 0.5, 0.5, 0.5]]}}, "values": {"volume_Å3_per_atom": 12.41, "density_g_per_cm3": 7.71, "formation_energy_eV_per_atom": -0.207, "band_gap_eV": 0.0, "magnetic_order": "ferrimagnetic", "net_spin_moment_μB_per_formula_unit": 1.96, "largest_atomic_spin_moment_μB": 1.33}, "notes_on_the_results": {"notes": ["Relaxed Mn₂VGa: space group Fm-3m, 4 atoms in the primitive cell, 12.41 Å³ per atom, 7.71 g/cm³", "Neighbours: Mn has 4 V at 2.53 Å, 4 Ga at 2.53 Å and 6 Mn at 2.92 Å. V has 8 Mn at 2.53 Å and 6 Ga at 2.92 Å. Ga has 8 Mn at 2.53 Å and 6 V at 2.92 Å.", "Formation energy: −0.207 eV per atom, from antiferromagnetic γ-Mn (space group I4/mmm, not its usual form), bcc V (space group Im-3m) and α-Ga (space group Cmce).", "Magnetism: ferrimagnetic, with a net moment of 1.96 μB per formula unit (μ₀M = 0.459 T). Spins are opposed in all of the Mn–V pairs at 2.53 Å and in none of the Mn–Mn pairs at 2.92 Å. The moments within atomic spheres, whose radii are about 0.4 of each atom's shortest bond and so grow with it, are Mn 1.33, V −0.68 μB.", "This is the lowest state found from 14 collinear starts. On the structure relaxed from parallel spins, rougher runs with fewer k-points give the states these energies in meV per Mn or V atom, by the share of pairs that are opposed: this order (all of Mn–V at 2.53 Å and none of Mn–Mn at 2.92 Å), 0; 3/4 of Mn–V at 2.53 Å and half of Mn–Mn at 2.92 Å (1.1 μB on Mn and 0.2 μB on V), +46; 2/3 of Mn–Mn at 2.92 Å (0.9 μB on Mn and no moment on V), +52. Some spins of a parallel start turned over by themselves, so there is no relaxed parallel state to compare with. The list leaves out further states, from +67 up.", "Band gap (rVV10): none, so it is a metal. The density of states at the Fermi level, averaged over about 0.1 eV, is 0.83 per eV per atom. Its spin polarisation is 92%, in favour of the minority spin. It isn't a half-metal: the majority spin has a gap of 0.18 eV, but the Fermi level lies 0.28 eV below it."]}, "run_times": {"this_calculation": ["VASP, rVV10 single point, 16 runs: from 23 s (4 atoms, 8×8×8 k-mesh, light settings) to 3.7 min (8 atoms, 490 k-points, spin-polarised) on 16 vCPUs, summing to 21 min.", "The learned potential PET-OMat, finite-difference Hessian to precondition DFT's relaxation, 4 runs: from 10 s (4 atoms) to 13 s (8 atoms) on 4 vCPUs (Intel Xeon), summing to 47 s.", "VASP, rVV10 relaxation, 4 runs (spin-polarised, 3 steps): from 81 s (4 atoms, 7×7×7 k-mesh) to 7.8 min (8 atoms, 490 k-points) on 16 vCPUs, summing to 18 min.", "VASP, rVV10 single point with band energies (4 atoms, 13×13×13 k-mesh, bands at 110 k-points, spin-polarised): 1.8 min on 16 vCPUs (AMD EPYC).", "Together these used 11 vCPU-hours."]}}